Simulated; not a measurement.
{"series": "Loss of a proton from Te(VI) with 2 × L, at a net charge of −1", "what_changes": "the ligand L", "about": "These values are gathered from the members' own records, and the series may have further members that aren't given here. A pair of members is compared in the methods that have both. The methods disagree on it if two put it in opposite orders, each by more than any stated margin, and it's otherwise too close to tell if one is within that margin. Signs are counted likewise. A percentage is null where the mean size is within the margin. Agreement between methods doesn't show that they're right.", "quantities": [{"quantity": "pKa, with 12 outer waters", "methods_and_checks": ["Single points in def2-TZVPD and SMD water, with any CCSD(T) in a local approximation (DLPNO) and near its basis limit, on B3LYP-D4's structures and vibrations of the lowest forms that a learned potential proposed, at 25 °C. Any CCSD(T) has ωB97M-V's outer waters. All methods share their arrangements, which scatter by about 6 kJ/mol a solute, so small differences between members may be chance. Against 183 pKa values of complexes and oxoacids that were measured, or follow from measured constants, ωB97M-V's values with 12 outer waters were 1.6 powers of ten off on average (26% of their mean size), with a mean error of −0.3. The other methods' average misses were: PBE0-D3(BJ) 2.2, r²SCAN-D4 2.6, CCSD(T) 2.1 (on 81). Between like-charged cases that differ only in the ion or the ligand, the 1548 changes were off by 55% of their measured mean size, and 90% of the 1221 of a power of ten or more had the right sign. Within one oxidation state, the 563 changes were off by 80% of their measured mean size, and 85% of the 362 of a power of ten or more had the right sign. The check of ωB97M-V, whose marks were 2 powers of ten, 50% and 85%, was missed. "], "members": [{"member": "fluoride", "note": "[TeOF₂(OH)₃]⁻ ⇌ [TeO₂F₂(OH)₂]²⁻ + H⁺.", "ωB97M-V": 5.1, "PBE0-D3(BJ)": 4.0, "r²SCAN-D4": 3.2, "CCSD(T)": 5.5}, {"member": "peroxide", "note": "[TeO(HO₂)₂(OH)₃]⁻ ⇌ [TeO₂(HO₂)₂(OH)₂]²⁻ + H⁺.", "ωB97M-V": 9.4, "PBE0-D3(BJ)": 8.4, "r²SCAN-D4": 8.2, "CCSD(T)": 9.1}], "agreement": {"margin": 0.5, "all methods": {"on_each_member's_sign": {"agree": 2, "disagree": 0}, "on_each_pair's_order": {"agree": 1, "disagree": 0}}, "PBE0-D3(BJ) against ωB97M-V": {"on_each_member's_sign": {"agree": 2, "disagree": 0}, "on_each_pair's_order": {"agree": 1, "disagree": 0}, "mean_difference": -1.05, "mean_absolute_difference_as_percent_of_the_mean_size": 14.5, "mean_absolute_difference_in_changes_between_members_as_percent_of_their_mean_size": 2.3}, "r²SCAN-D4 against ωB97M-V": {"on_each_member's_sign": {"agree": 2, "disagree": 0}, "on_each_pair's_order": {"agree": 1, "disagree": 0}, "mean_difference": -1.55, "mean_absolute_difference_as_percent_of_the_mean_size": 21.4, "mean_absolute_difference_in_changes_between_members_as_percent_of_their_mean_size": 16.3}, "CCSD(T) against ωB97M-V": {"on_each_member's_sign": {"agree": 2, "disagree": 0}, "on_each_pair's_order": {"agree": 1, "disagree": 0}, "mean_difference": 0.05, "mean_absolute_difference_as_percent_of_the_mean_size": 4.8, "mean_absolute_difference_in_changes_between_members_as_percent_of_their_mean_size": 16.3}}}, {"quantity": "pKa, with no outer waters", "methods_and_checks": ["Single points in def2-TZVPD and SMD water, with any CCSD(T) in a local approximation (DLPNO) and near its basis limit, on B3LYP-D4's structures and vibrations of the lowest forms that a learned potential proposed, at 25 °C. Each species' form was chosen by ωB97M-V, allowing for outer waters, and so needn't be its lowest without them, or in another method. Against 184 pKa values of complexes and oxoacids that were measured, or follow from measured constants, ωB97M-V's values with no outer waters were 3.7 powers of ten off on average (61% of their mean size), with a mean error of −1.6. The other methods' average misses were: PBE0-D3(BJ) 3.7, r²SCAN-D4 3.6, LC-ωPBE-D3(BJ) 3.8, CCSD(T) 4.3 (on 98). Between like-charged cases that differ only in the ion or the ligand, the 1583 changes were off by 91% of their measured mean size, and 87% of the 1256 of a power of ten or more had the right sign. Within one oxidation state, the 564 changes were off by 118% of their measured mean size, and 85% of the 363 of a power of ten or more had the right sign. The check of ωB97M-V, whose marks were 2 powers of ten, 50% and 85%, was missed. "], "members": [{"member": "fluoride", "note": "[TeOF₂(OH)₃]⁻ ⇌ [TeO₂F₂(OH)₂]²⁻ + H⁺.", "ωB97M-V": 10.6, "PBE0-D3(BJ)": 13.2, "r²SCAN-D4": 12.2, "LC-ωPBE-D3(BJ)": 13.5, "CCSD(T)": 12.7}, {"member": "peroxide", "note": "[TeO(HO₂)₂(OH)₃]⁻ ⇌ [TeO₂(HO₂)₂(OH)₂]²⁻ + H⁺.", "ωB97M-V": 9.2, "PBE0-D3(BJ)": 11.8, "r²SCAN-D4": 10.8, "LC-ωPBE-D3(BJ)": 11.7, "CCSD(T)": 10.5}], "agreement": {"margin": 0.5, "all methods": {"on_each_member's_sign": {"agree": 2, "disagree": 0}, "on_each_pair's_order": {"agree": 1, "disagree": 0}}, "PBE0-D3(BJ) against ωB97M-V": {"on_each_member's_sign": {"agree": 2, "disagree": 0}, "on_each_pair's_order": {"agree": 1, "disagree": 0}, "mean_difference": 2.6, "mean_absolute_difference_as_percent_of_the_mean_size": 26.3, "mean_absolute_difference_in_changes_between_members_as_percent_of_their_mean_size": 0.0}, "r²SCAN-D4 against ωB97M-V": {"on_each_member's_sign": {"agree": 2, "disagree": 0}, "on_each_pair's_order": {"agree": 1, "disagree": 0}, "mean_difference": 1.6, "mean_absolute_difference_as_percent_of_the_mean_size": 16.2, "mean_absolute_difference_in_changes_between_members_as_percent_of_their_mean_size": 0.0}, "LC-ωPBE-D3(BJ) against ωB97M-V": {"on_each_member's_sign": {"agree": 2, "disagree": 0}, "on_each_pair's_order": {"agree": 1, "disagree": 0}, "mean_difference": 2.7, "mean_absolute_difference_as_percent_of_the_mean_size": 27.3, "mean_absolute_difference_in_changes_between_members_as_percent_of_their_mean_size": 28.6}, "CCSD(T) against ωB97M-V": {"on_each_member's_sign": {"agree": 2, "disagree": 0}, "on_each_pair's_order": {"agree": 1, "disagree": 0}, "mean_difference": 1.7, "mean_absolute_difference_as_percent_of_the_mean_size": 17.2, "mean_absolute_difference_in_changes_between_members_as_percent_of_their_mean_size": 57.1}}}]}